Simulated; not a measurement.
{"formula": "MnSbPoO6", "space_group": "Cc", "property": "orbital make-up of the electronic states", "method": {"name": "r²SCAN+U (U = 1.7 eV on Mn), with Löwdin's projections of the states", "program": "our DFT code", "known_error": "In our tests on eleven compounds of Cr to Ni, VASP's U, which acts on other orbitals than our DFT code's, gave the d states 1 to 9 points more of the valence edge, in one made the lowest empty state another band's, and moved the d states' centre up by up to 0.4 eV and the anion's p down by up to 0.6 in the five where those were compared, while another choice of orbitals often changes a share by 10 to 60% of itself."}, "notes": ["Our DFT code projects the states on free atoms' orbitals, made orthogonal by Löwdin's method, and our own script averages over energy, so counts and shares are approximate.", "A shell's centre is the mean energy of the middle 80% of its filled states, over all its element's atoms, and its marks are the means around their 10% and 90% points. Its count includes its share of the bonds, so a formally empty shell has one too.", "What a shell has below the lowest energy that is counted, as in the 2s bands of N, O and F, is left out, so its count can be short.", "Energies are from the valence-band top, and states are counted down to −12 eV, or −17 for Sb 5s. A shell may have gaps between its marks, so its centre is a mean and needn't be a level. Weight in a distant band can pull a mark far out, and the centre too.", "The U lowers the filled states of the shell that it acts on and raises the empty ones, so these figures depend on its size.", "The shares of the highest filled and the lowest empty state are means over any states that are degenerate with them. Those within 0.3 eV can differ, since a flatter band nearby can outweigh that state.", "The rest of the states lies in shells that aren't named, such as most elements' outer s, or in no orbital, as between the atoms. Most metals' empty p shells aren't projected on, so their neighbours' counts and shares take in part of that weight.", "These states are calculated without spin–orbit coupling, which would split Po 6p and Sb 5p.", "The remaining notes are on the crystal's structure and ground state.", "Nearly all the compounds of Po from which the hull is built are copies of like elements' compounds, so a missing competing phase is likelier than usual.", "Without spin–orbit coupling, the gap in r²SCAN+U of a compound of Pb, Bi or Po can be far wider than the real one, as it is in PbTe and Bi₂Te₃.", "With spin–orbit coupling a gap in r²SCAN+U is usually too narrow, so it needn't be nearer the real one than the gap without.", "r²SCAN+U can choose the wrong magnetic order, or give one to a crystal that really has none.", "With a U, an order of the d orbitals can distort a crystal far more than it really does."], "caution": "The crystal's structure or ground state is in some doubt; see the notes after the results.", "values": {"filled_shells": {"Mn 3d": {"electrons_per_atom": 4.9, "centre_eV": -3.78, "lower_mark_eV": -6.0, "upper_mark_eV": -1.0}, "Sb 5s": {"electrons_per_atom": 0.7, "centre_eV": -8.91, "lower_mark_eV": -10.0, "upper_mark_eV": -6.4}, "Sb 5p": {"electrons_per_atom": 1.0, "centre_eV": -5.69, "lower_mark_eV": -6.9, "upper_mark_eV": -3.4}, "Po 6p": {"electrons_per_atom": 1.6, "centre_eV": -5.57, "lower_mark_eV": -7.5, "upper_mark_eV": -3.1}, "O 2p": {"electrons_per_atom": 5.0, "centre_eV": -3.57, "lower_mark_eV": -6.4, "upper_mark_eV": -1.5}}, "shares_within_0.3_eV_of_the_valence_band_top_percent": {"O 2p": 51, "Mn 3d": 39, "Po 6p": 3, "Sb 5p": 1, "the rest": 6}, "shares_within_0.3_eV_of_the_conduction_band_bottom_percent": {"Mn 3d": 48, "O 2p": 32, "Po 6p": 8, "Sb 5p": 1, "Sb 5s": 1, "the rest": 9}, "shares_of_the_highest_filled_state_percent": {"O 2p": 55, "Mn 3d": 35, "Po 6p": 2, "the rest": 7}, "shares_of_the_lowest_empty_state_percent": {"Mn 3d": 45, "O 2p": 29, "Po 6p": 12, "Sb 5p": 2, "Sb 5s": 1, "the rest": 11}, "other_spins_edge_below_the_valence_band_top_eV": 0.8, "other_spins_edge_above_the_conduction_band_bottom_eV": 0.96, "top_and_bottom_have_opposite_spins": false}, "structure": {"cell": {"a": 5.169, "b": 9.152, "c": 9.561, "beta": 91.11}, "sites": [["Mn", "4a", 0, 0.1642, 0], ["Sb", "4a", 0.0003, 0.1666, 0.5002], ["Po", "4a", 0.483, 0.0038, 0.2502], ["O", "4a", 0.1479, 0.0134, 0.3757], ["O", "4a", 0.1709, 0.3126, 0.8926], ["O", "4a", 0.1756, 0.321, 0.3927], ["O", "4a", 0.311, 0.1671, 0.6237], ["O", "4a", 0.3209, 0.1785, 0.1143], ["O", "4a", 0.3614, 0.4973, 0.6025]], "relaxed_in": "r²SCAN+U (U = 1.7 eV on Mn)", "starting_structure": "a guess, made by putting other elements into another crystal's structure, with its cell estimated from like compounds, by learned potentials and a fit to DFT's volumes"}, "ground_state": {"method": "r²SCAN+U", "program": "our DFT code", "energy_above_hull_meV_per_atom": 25, "magnetic_order": "ferromagnetic"}, "notes_on_the_results": {"notes": ["The remaining notes are on the crystal's structure and ground state.", "The crystal's relaxation began in space group P-31c with 18 atoms in the primitive cell, and didn't keep that symmetry.", "The electrons with a U may settle in several states, and this is the lowest that a search found in this cell."]}, "run_times": {"this_property": ["Our DFT code, r²SCAN+U single point with density of states (18 atoms, 108 k-points, 864-point k-mesh for the density of states, spin-polarised): 3.0 min on 16 vCPUs (Intel Xeon)."]}}